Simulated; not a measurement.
{"formula": "CaNi2Al4", "space_group": "Pnma", "property": "electric field gradients and quadrupole couplings", "method": {"name": "r²SCAN", "program": "our DFT code", "known_error": "In our tests on 74 crystals, 83 quadrupole couplings of various elements lay typically 10% from the measured ones, and within 25% four times in five, though small ones can be far off."}, "notes": ["The gradients are for atoms at rest. Vzz is the tensor's principal value of largest size. A coupling is the size of eQVzz/h, for the isotope's tabulated quadrupole moment Q (Stone, IAEA, INDC(NDS)-0833, 2021). A site's number counts its element's sites in the structure's order."], "caution": "Some of these results are doubtful; see the notes after them.", "values": {"sites": {"Ca": {"Vzz_1e21_V_per_m2": 1.9, "asymmetry": 0.62, "isotope": "43Ca", "quadrupole_coupling_size_MHz": 1.87, "highest_NQR_line_MHz": 0.385}, "Ni1": {"Vzz_1e21_V_per_m2": -1.38, "asymmetry": 0.73, "isotope": "61Ni", "quadrupole_coupling_size_MHz": 5.39, "highest_NQR_line_MHz": 2.92}, "Ni2": {"Vzz_1e21_V_per_m2": -1.59, "asymmetry": 0.89, "isotope": "61Ni", "quadrupole_coupling_size_MHz": 6.23, "highest_NQR_line_MHz": 3.5}, "Al1": {"Vzz_1e21_V_per_m2": 1.83, "asymmetry": 0.93, "Vzz_axis": "along b", "isotope": "27Al", "quadrupole_coupling_size_MHz": 6.5, "highest_NQR_line_MHz": 1.74}, "Al2": {"Vzz_1e21_V_per_m2": 1.65, "asymmetry": 0.45, "Vzz_axis": "along a", "isotope": "27Al", "quadrupole_coupling_size_MHz": 5.83, "highest_NQR_line_MHz": 1.69}, "Al3": {"Vzz_1e21_V_per_m2": -0.82, "asymmetry": 0.7, "Vzz_axis": "at 64° to its shortest bond (to Ni)", "isotope": "27Al", "quadrupole_coupling_size_MHz": 2.89, "highest_NQR_line_MHz": 0.805}, "Al4": {"Vzz_1e21_V_per_m2": 2.39, "asymmetry": 0.01, "Vzz_axis": "at 87° to its shortest bond (to Ni)", "isotope": "27Al", "quadrupole_coupling_size_MHz": 8.47, "highest_NQR_line_MHz": 2.54}}}, "structure": {"cell": {"a": 16.73, "b": 4.13, "c": 6.415}, "sites": [["Ca", "4c", 0.1389, 0.25, 0.0218], ["Ni", "4c", 0.2176, 0.25, 0.5337], ["Ni", "4c", 0.4618, 0.25, 0.7496], ["Al", "4c", 0.0733, 0.25, 0.5015], ["Al", "4c", 0.3029, 0.25, 0.231], ["Al", "4c", 0.3128, 0.25, 0.831], ["Al", "4c", 0.4686, 0.25, 0.3344]], "relaxed_in": "r²SCAN", "starting_structure": "a guess, made by putting other elements into a known structure and scaling its cell"}, "ground_state": {"method": "r²SCAN", "program": "our DFT code", "energy_above_hull_meV_per_atom": 122, "magnetic_order": "none"}, "notes_on_the_results": {"notes": ["At Al3, a coarser mesh of k-points changes the gradient by 6%.", "By Löwdin's projections, Al1's p orbital along the axis of Vzz holds 0.66 electrons, and the two across it 0.76 each on average; Al2's p orbital along the axis of Vzz holds 0.72 electrons, and the two across it 0.79 each on average; Al4's p orbital along the axis of Vzz holds 0.66 electrons, and the two across it 0.79 each on average. These counts move charge from anions to cations, so they compare only between sites with like neighbours, and to about 0.03 electron. In our tests an imbalance of under 0.2 electron followed the gradient poorly.", "The gradient at Ni1 and Ni2 is less sure than the known error says. In our repeats of gradients over 0.3 × 10²¹ V/m² that passed our other checks, our DFT code's and VASP's sizes differed by over a quarter at 17 of 48 sites of Ni and 12 of 44 of Ir, against 4% of all others.", "At Ca, Ni1 and Ni2, a coarser mesh of k-points may change the gradient by up to a quarter, or by 0.04 × 10²¹ V/m² where it is small.", "Where the asymmetry is near 1, Vzz's sign and axis say little."]}, "run_times": {"this_property": ["Our DFT code, r²SCAN single point with electric field gradients, 2 runs (28 atoms): 18 s (120 k-points) and 29 s (216 k-points) on 16 vCPUs (Intel Xeon).", "Our DFT code, r²SCAN single point (28 atoms, 192 k-points): 58 s on 16 vCPUs (Intel Xeon).", "Together these used 28 vCPU-minutes."]}}